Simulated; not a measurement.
{"formula": "GdAlO3", "space_group": "Pnma", "property": "barrier to an ion's migration", "of": {"ion": "Gd", "charge": 3, "mechanism": "vacancy", "path": "the easiest that leads in all three directions"}, "method": {"name": "r²SCAN in a supercell, on paths from nudged elastic bands in the learned potential PET-OMat", "program": "The DFT code, with UPET 0.3.1 and ASE 3.30 for the paths"}, "notes": ["The barrier is the least energy, above the lowest form of one isolated vacancy, at which the hops that were found join into one network in three directions. The energy to make the vacancy, its binding to other defects, and zero-point motion are left out.", "The potential's own figures and the size corrections come from structures that the learned potential PET-OMat relaxed and DFT didn't. The potential was trained on PBE, and has no notion of charge.", "Each energy has its own size correction, for the strain between the defect and its periodic copies, which the potential finds in a cell of 320 atoms. By a sum over point charges, the charge's interaction with its copies makes the barrier too high by about 2.0 eV divided by the static permittivity, which wasn't calculated.", "Fixed settings of the search for hops, unless a run says otherwise: BFGS relaxes the defect's forms to 0.015 eV/Å or for 150 steps, whichever comes first. Each hop is first relaxed halfway along, in up to 5 of the roomiest ways past the atoms in between. Only hops that may bear on a barrier, and a few more, get a band, by one of those ways. Another way gets one only if its middle lies below that band's top, so a lower way can be missed. A band starts with 5 to 9 images between its ends, and has springs of 1 eV/Å² and the improved tangent. FIRE moves it to 0.3 eV/Å or for 25 steps, and then, with its top image climbing and looser limits for the others, to 0.04 eV/Å or for 80 steps. A band that passes a resting place is split there. A top image that hasn't settled is then moved on its own, by BFGS. A hop is given up if its ends relax to other places, if over 0.12 eV/Å is left on its top image, or if an atom jumps over 2.2 Å between images. In a larger cell BFGS relaxes each form and saddle to 0.01 eV/Å or for 110 steps, with a saddle kept from moving along its band. Any band still running 120 minutes into the search is stopped, and so is any relaxation at 180 minutes.", "Fixed settings of DFT's correction of a hop: it takes up to 10 quasi-Newton steps, which start from the potential's force constants and move no atom over 0.2 Å. They end once the next is predicted to change the energy by under 0.02 eV, or 0.06 after the last that is allowed, and that change is added. A saddle whose first forces reach 0.15 eV/Å (rms) is also tested by a step off it, if any step is left.", "The remaining notes are on the crystal's structure and ground state.", "The gap in r²SCAN is typically 20 to 30% too narrow, by our tests.", "r²SCAN can choose the wrong magnetic order, or give one to a crystal that really has none."], "caution": "Some of these results are doubtful; see the notes after them.", "values": {"barrier_in_all_three_directions_eV": 4.53, "hops_calculated_in_DFT": [{"between": "two Gd sites", "length_Å": 3.75, "saddle_above_the_lowest_form_eV": 4.4}, {"between": "two Gd sites", "length_Å": 3.8, "direction": "along ⟨101⟩", "saddle_above_the_lowest_form_eV": 4.53}, {"between": "two Gd sites", "length_Å": 3.67, "direction": "along ⟨101⟩", "saddle_above_the_lowest_form_eV": 4.82}], "neighbours_of_the_moving_ion": {"at_the_limiting_saddle": "4 O at 2.09 to 2.19 Å and 4 Al at 2.84 Å", "nearest_other_atom_there": "O at 2.93 Å", "nearest_O_there_had_they_not_moved": "1.60 to 2.16 Å", "nearest_O_when_it_is_on_its_lattice_site": "8 at 2.30 to 2.62 Å"}, "size_correction_in_the_barrier_eV": -0.01, "by_the_learned_potential_alone": {"barrier_in_all_three_directions_eV": 4.17, "energies_along_the_limiting_hop_without_size_correction_eV": [0.0, 0.6, 2.65, 4.18, 3.39, 2.02, 0.95, 0.33, 0.01], "limiting_hop_bows_by_Å": 0.2}}, "structure": {"cell": {"a": 5.307, "b": 7.444, "c": 5.247}, "sites": [["Gd", "4c", 0.0396, 0.25, 0.4911], ["Al", "4a", 0, 0, 0], ["O", "4c", 0.4849, 0.25, 0.5742], ["O", "8d", 0.2147, 0.5395, 0.7152]], "relaxed_in": "r²SCAN", "starting_structure": "a measured one from the Crystallography Open Database"}, "ground_state": {"method": "r²SCAN", "program": "dft", "energy_above_hull_meV_per_atom": 0, "magnetic_order": "antiferromagnetic"}, "notes_on_the_results": {"notes": ["The supercell has 80 atoms and repeats every 10.5 Å, with the crystal's lattice held. The vacancy is made by removing Gd³⁺, against a uniform background charge, so no polaron goes with it. A real vacancy may take a lower charge than that.", "The supercell's net moment is 7.0 μB with the vacancy at rest, and 7.0 at the saddle, where the moving Gd has 6.7. Each was started from one pattern of spins, and other states of the spins or orbitals, which weren't searched, could shift the barrier. Hops that differ only in the spins of their two sites count as one, so another of them may be lower.", "On the potential's vacancy and saddle, r²SCAN found forces of 0.11 eV/Å (rms). Relaxing them in r²SCAN moved atoms by up to 0.04 Å. That took 1 step for the vacancy and 1 step for the saddle.", "The easiest path, which crosses the crystal along b, takes 4.40 eV, by a calculation that rests partly on structures which only the potential relaxed.", "For such a defect a potential can be much farther from DFT than for a simple ion in a salt. The potential's own barrier is rough, as any over 3 eV is, since a potential learns few cells that are so squeezed. To the potential this lattice is squeezed, with a mean pressure of 5.3 GPa, which can shift its own values. PET-OMat takes no spins as input, and learned mostly from parallel ones.", "In the supercell the potential has 4.07 eV for the saddle that limits its own easiest path, and on the same structures, with no atom moved, a second potential, MACE-MPA-0, has 4.02 eV.", "The search follows a limited number of forms and hops, and can miss a lower path. Of 6 candidate hops, 3 were followed to a saddle."]}, "run_times": {"this_property": ["The learned potential PET-OMat, relaxations and nudged elastic bands for a vacancy's hops, then single points of the smaller cell in MACE-MPA-0 (79 atoms, at least 3 paths, minima and saddles relaxed again with 319 atoms): 4.0 min on 16 vCPUs (AMD EPYC).", "The learned potential PET-OMat, finite-difference Hessian to precondition DFT's steps, 4 runs (79 atoms): 58 to 80 s each on 4 vCPUs (AMD EPYC), summing to 4.7 min.", "r²SCAN single point, 8 runs (79 atoms, 1 k-point, spin-polarised, charged cell): 41 to 49 s each on 4 vCPUs (AMD EPYC), summing to 6.1 min.", "Together these used 1.8 vCPU-hours."]}}